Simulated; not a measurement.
{"formula": "Pd5GaSb", "space_group": "P4/mmm", "property": "relaxed structure and formation energy", "method": {"name": "r²SCAN", "program": "dft", "known_error": "On alloys and other crystals with few anions or none in our tests, it missed measured formation enthalpies by 0.05 eV per atom and volumes by 1.5% on average. Its competing phases and elements may have used any of our builds. Put on one zero, their energies agreed within 0.13 meV per atom in nine of ten, but about one magnetic run in fifty ended in another state."}, "notes": ["A learned potential took the relaxation's first steps, and DFT finished it. No distortion of lower symmetry was looked for, except any that an order of spins or orbitals brings, so the crystal may be unstable against one.", "The values with spin–orbit coupling rest on a further run, with no atom moved. All the others leave it out.", "The hull is built from a list of measured and predicted phases of these elements, in the same method. Most of those were relaxed by a learned potential and then loosely by DFT, which in a few left the potential's cell as it was.", "In our tests the cohesive energies of 22 transition metals missed by 0.4 eV per atom on average, and a compound carries its elements' errors in proportion.", "The states at the Fermi level are averaged over about 0.1 eV.", "A label such as Pd1 counts that element's sites, in the structure's order.", "The formation energy is relative to fcc Pd (ferromagnetic in r²SCAN, unlike the real metal; the moments lower that metal by about 10 meV per Pd atom), α-Ga and rhombohedral Sb.", "Our list of phases has no other structure of this formula, so none was compared."], "structure": {"cell": {"a": 3.995, "c": 7.243}, "sites": [["Pd", "1a", 0, 0, 0], ["Pd", "4i", 0, 0.5, 0.2573], ["Ga", "1c", 0.5, 0.5, 0], ["Sb", "1b", 0, 0, 0.5]], "relaxed_in": "r²SCAN", "before_relaxation": {"source": "a calculated one from the Open Quantum Materials Database", "space_group": "P4/mmm", "cell": {"a": 4.045, "c": 7.291}, "sites": [["Pd", "1a", 0, 0, 0], ["Pd", "4i", 0, 0.5, 0.2592], ["Ga", "1c", 0.5, 0.5, 0], ["Sb", "1b", 0, 0, 0.5]]}}, "values": {"formation_energy_eV_per_atom": -0.492, "energy_above_hull_meV_per_atom": 28, "cohesive_energy_eV_per_atom": 4.19, "band_gap_eV": 0.0, "states_at_fermi_level_per_eV_per_atom": 0.15, "unenhanced_sommerfeld_coefficient_mJ_per_K2_per_mol_of_atoms": 0.35, "density_g_per_cm3": 10.39, "volume_Å3_per_atom": 16.52, "magnetic_order": "none", "formation_energy_with_spin_orbit_eV_per_atom": -0.486, "band_gap_with_spin_orbit_eV": 0.0, "states_at_fermi_level_with_spin_orbit_per_eV_per_atom": 0.15, "dimensions_of_bonding": 3, "is_polar": false, "nearest_neighbours_Å": {"Pd–Sb": 2.66, "Pd–Ga": 2.73, "Pd–Pd": 2.73}, "neighbours": {"Pd1": "8 Pd at 2.73 Å and 4 Ga at 2.83 Å [cuboctahedron]", "Pd2": "2 Sb at 2.66 Å, 6 Pd (2 at 2.73 and 4 at 2.83 Å) and 2 Ga at 2.73 Å", "Ga": "12 Pd (8 at 2.73 and 4 at 2.83 Å) [cuboctahedron]", "Sb": "8 Pd at 2.66 Å [distorted cube]"}, "shortest_distances_of_other_pairs_Å": {"Ga–Ga": 4.0, "Sb–Sb": 4.0}, "lowest_mixture_of_other_formulas": [{"formula": "Pd20Sb7", "space_group": "R-3", "share_of_atoms": 0.551, "formation_energy_eV_per_atom": -0.439, "structure_is_from": "the Materials Project"}, {"formula": "Pd2Ga", "space_group": "Pnma", "share_of_atoms": 0.327, "formation_energy_eV_per_atom": -0.645, "structure_is_from": "the Materials Project"}, {"formula": "Pd13Ga5", "space_group": "C2/m", "share_of_atoms": 0.122, "formation_energy_eV_per_atom": -0.558, "structure_is_from": "the Materials Project"}], "energy_above_that_mixture_meV_per_atom": 28}, "notes_on_the_results": {"notes": ["The relaxed crystal is itself among the listed phases, one built by analogy with a form of Pd₅GaAs.", "No lower state came from starting with parallel spins.", "Its electrons could fill whole bands, but these overlap the next by at least 1.60 eV."]}, "run_times": {"relaxation_and_ground_state": ["The learned potential PET-MAD, first guess at the structure, which DFT may not use (7 atoms): 14 s on 4 vCPUs (AMD EPYC).", "r²SCAN single point, 5 runs (7 atoms): from 7 s (294 k-points, light settings) to 15 s (810 k-points) on 4 vCPUs (AMD EPYC), summing to 53 s.", "r²SCAN relaxation (7 atoms, 384 k-points, 6 steps): 16 s on 4 vCPUs (AMD EPYC).", "r²SCAN single point with band energies (7 atoms, 384 k-points, bands at 175 k-points): 16 s on 4 vCPUs (AMD EPYC).", "r²SCAN single point with density of states (7 atoms, 144 k-points, 1,152-point k-mesh for the density of states): 15 s on 4 vCPUs (AMD EPYC).", "r²SCAN+SOC single point with density of states (7 atoms, 144 k-points, 1,152-point k-mesh for the density of states): 18 s on 16 vCPUs (AMD EPYC).", "Together these used 12 vCPU-minutes."]}}